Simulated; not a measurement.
{"formula": "CsErTa6Cl18", "space_group": "P-31c", "property": "effective masses", "method": {"name": "r²SCAN+rVV10 without spin–orbit coupling or phonons, as the bare bands' conductivity masses, averaged over each edge's carriers at 300 K", "program": "Our DFT code and BoltzTraP2 26.3.1"}, "notes": ["A carrier's mass is the harmonic mean over directions.", "The distance to the next band is the least at one k-point, among the states within 0.1 eV of the edge.", "A density-of-states mass gives the effective density of states at 300 K, and can lie under the conductivity mass where a band isn't parabolic.", "Spin–orbit coupling on its heavy atoms can change the masses markedly.", "Real 4f levels, which are left out, can lie within the gap, and then take the place of a band edge.", "The remaining notes are on the crystal's structure and ground state.", "Er is calculated as trivalent, with its 4f electrons held in the core, so their moment and levels are left out. Its PAW file is pslibrary's, regenerated with an added f projector that was set by agreement with VASP.", "The gap of a halide in r²SCAN+rVV10 is typically 25 to 35% too narrow, by our tests.", "With spin–orbit coupling a gap in r²SCAN+rVV10 is usually too narrow, so it needn't be nearer the real one than the gap without.", "The ground state's values with spin–orbit coupling are our DFT code's without it, plus the changes that VASP finds in r²SCAN, since our DFT code can't add it with our PAW files that hold 4f electrons in the core."], "caution": "Some of these results are doubtful; see the notes after them.", "values": {"electron_mass_mₑ": 9.7, "electron_masses_by_direction_mₑ": {"in the ab plane": 13, "along c": 6.5}, "electron_density_of_states_mass_mₑ": 7.3, "effective_density_of_conduction_states_at_300_K_per_cm3": 5e+20, "conduction_bottom_at": "Γ", "distance_to_the_next_conduction_band_eV": 0.0, "hole_mass_mₑ": 2.7, "hole_masses_by_direction_mₑ": {"in the ab plane": 49, "along c": 0.92}, "hole_density_of_states_mass_mₑ": 5.1, "effective_density_of_valence_states_at_300_K_per_cm3": 2.9e+20, "valence_top_at": "Γ", "distance_to_the_next_valence_band_eV": 0.06}, "structure": {"cell": {"a": 9.167, "c": 17.123}, "sites": [["Cs", "2c", "1/3", "2/3", 0.25], ["Er", "2d", "2/3", "1/3", 0.25], ["Ta", "12i", 0.0395, 0.1967, 0.568], ["Cl", "12i", 0.0463, 0.237, 0.3376], ["Cl", "12i", 0.0853, 0.4504, 0.6614], ["Cl", "12i", 0.1438, 0.4241, 0.0012]], "relaxed_in": "r²SCAN+rVV10", "starting_structure": "a calculated one from the Materials Project"}, "ground_state": {"method": "r²SCAN+rVV10", "program": "our DFT code", "energy_above_hull_meV_per_atom": 0, "magnetic_order_without_4f_moments": "none"}, "notes_on_the_results": {"notes": ["The remaining notes are on the crystal's structure and ground state.", "The ground state's band edges weren't searched for again with spin–orbit coupling, so its gap with that may be too wide."], "on_the_method": {"known_error": "We have no test on bands as narrow as its electrons', whose masses depend strongly on the functional, and whose real carriers often hop as small polarons."}}, "run_times": {"this_property": ["Our DFT code, r²SCAN+rVV10 single point with band energies, 6 runs (52 atoms, 12 k-points): from 18 s (bands at 9 k-points) to 3.3 min (bands at 320 k-points) on 16 vCPUs (AMD EPYC), summing to 10 min.", "BoltzTraP2, band interpolation and Boltzmann transport (52 atoms, 18 bands, 198 irreducible k-points): 6 s on 4 vCPUs (AMD EPYC).", "Together these used 2.8 vCPU-hours."]}}